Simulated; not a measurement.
{"formula": "La2Ir4SnSb3", "space_group": "P-4m2", "property": "Bader charges", "method": {"name": "r²SCAN, with Bader's analysis of the density", "program": "our DFT code", "known_error": "In our tests on over 100 crystals, our DFT code's and VASP's mean charges of an element differed by 0.01 e in the median, and by about 0.3 e at most, in perchlorates, where our DFT code's match a calculation with all the electrons."}, "notes": ["Sites are numbered by element in the order of the structure's list, and are given only where an element's atoms differ by 0.05 e or more.", "A Bader charge is not an oxidation state: in a salt it's usually smaller, and in an alloy it also counts how the atoms share the space.", "Our own script averages the atoms' charges, and gives any maximum of the density on a bond between two like atoms of a non-metal or metalloid to those atoms.", "Electrons between the atoms, as in an electride, count as an atom's unless the density has a maximum there.", "The values leave out spin–orbit coupling."], "values": {"mean_charges_e": {"La": 1.62, "Ir": -1.18, "Sn": 0.59, "Sb": 0.3}, "charges_of_unlike_sites_e": {"Ir1": -0.91, "Ir2": -0.91, "Ir3": -1.46}, "mean_basin_volumes_Å3": {"La": 21.8, "Ir": 23.7, "Sn": 18.2, "Sb": 20.2}}, "structure": {"cell": {"a": 4.475, "c": 10.852}, "sites": [["La", "2g", 0, 0.5, 0.2478], ["Ir", "1a", 0, 0, 0], ["Ir", "1b", 0.5, 0.5, 0], ["Ir", "2g", 0, 0.5, 0.6287], ["Sn", "1c", 0.5, 0.5, 0.5], ["Sb", "1d", 0, 0, 0.5], ["Sb", "2g", 0, 0.5, 0.8656]], "relaxed_in": "r²SCAN", "starting_structure": "a calculated one from the Alexandria database"}, "ground_state": {"method": "r²SCAN", "program": "our DFT code", "energy_above_hull_meV_per_atom": 12, "magnetic_order": "none"}, "run_times": {"this_property": ["Our DFT code, r²SCAN single point with Bader charges (10 atoms, 384 k-points): 51 s on 4 vCPUs (AMD EPYC)."]}}